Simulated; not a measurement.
{"formula": "Cr4GeAsN2", "space_group": "P-6m2", "property": "Bader charges", "method": {"name": "r²SCAN, with Bader's analysis of the density", "program": "our DFT code", "known_error": "In our tests on over 100 crystals, our DFT code's and VASP's mean charges of an element differed by 0.01 e in the median, and by about 0.3 e at most, in perchlorates, where our DFT code's match a calculation with all the electrons."}, "notes": ["A Bader charge is not an oxidation state: in a salt it's usually smaller, and in an alloy it also counts how the atoms share the space.", "Our own script averages the atoms' charges, and gives any maximum of the density on a bond between two like atoms of a non-metal or metalloid to those atoms.", "Electrons between the atoms, as in an electride, count as an atom's unless the density has a maximum there.", "The remaining notes are on the crystal's structure and ground state.", "r²SCAN can give a metal moments that are too large, or that the real one lacks, and can choose the wrong order."], "values": {"mean_charges_e": {"Cr": 1.2, "Ge": -0.69, "As": -0.89, "N": -1.61}, "mean_basin_volumes_Å3": {"Cr": 9.2, "Ge": 19.7, "As": 18.4, "N": 10.3}}, "structure": {"cell": {"a": 3.078, "c": 11.645}, "sites": [["Cr", "2g", 0, 0, 0.3477], ["Cr", "2h", "1/3", "2/3", 0.1715], ["Ge", "1a", 0, 0, 0], ["As", "1d", "1/3", "2/3", 0.5], ["N", "2i", "2/3", "1/3", 0.2512]], "relaxed_in": "r²SCAN", "starting_structure": "a calculated one from the Open Quantum Materials Database"}, "ground_state": {"method": "r²SCAN", "program": "our DFT code", "energy_above_hull_meV_per_atom": 140, "magnetic_order": "antiferromagnetic"}, "run_times": {"this_property": ["Our DFT code, r²SCAN single point with Bader charges (16 atoms, 768 k-points, spin-polarised): 22 s on 16 vCPUs (AMD EPYC)."]}}